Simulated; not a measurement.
{"material": "amorphous P₀.₆Si₀.₄O₁.₆₇N₀.₄₂ on Si", "family": "amorphous insulators on silicon, germanium and other cubic channels", "design": {"channel": "Si", "host": "P", "guest": "Si", "share": 0.4, "nitrogen": 0.2}, "what": "one periodic stack of amorphous P₀.₆Si₀.₄O₁.₆₇N₀.₄₂ and Si(001), with two interfaces", "formula": "N20O78P24Si104", "method": "A stack is periodic, with two abrupt interfaces on Si(001), and has no native oxide, interlayer, hydrogen or fixed charge. The insulator has just enough extra anions to take the electrons of the faces' cut bonds. The insulator was melted and quenched between the faces by the learned potential PET-MAD, with every mass set to 25 u, under restraints that keep the channel whole, its back bonds free of anions, the anions apart and the film unpolarised. Then r²SCAN relaxed it for up to about eight steps at one k-point, with the channel's inner planes held, and lined up the two sides by the potentials at their atoms. The insulator's edges are medians over 4 cells of the glass alone, which PET-MAD quenched and r²SCAN relaxed. They are from PBE0 with 1/ε∞ of exact exchange, in one snapshot of PET-MAD's zero-point and 300 K vibrations. The channel's edges are HSE06's at r²SCAN's lattice, with the valence edge raised as spin–orbit coupling raises r²SCAN's. The code is our DFT code, but for the channel's lattice and spin–orbit shift and the glass's ε∞, which are VASP's.", "check_against_measurements": {"summary": "This method failed its check, against internal photoemission from one group on 12 channels and photoemission from seven groups on silicon. Between channels, a change in the insulator's conduction edge over the channel's valence edge was 0.68 eV off (root mean square), where 0.5 was allowed and predicting no change gives 0.70. A change of insulator was 0.69 eV off for electrons, against 0.64, and 0.87 for holes, against 0.92. Without silica, both were about twice as far off as predicting no change. Against internal photoemission, the conduction edges of insulators other than silica lay 0.5 eV too low on silicon, on average, and 0.5 eV too high on germanium. Barriers for holes were 0.7 eV too high on average, and Al₂O₃'s and HfO₂'s on silicon 0.9 to 2.3 eV too high. Nine of the alloy channels weren't compared, SiGe among them. The channel's gap, which the barrier for electrons subtracts, is unchecked, as are the density, the permittivity and the bonds.", "properties": {}}, "caveats": ["The potential feels no long-range field, and it sets where the ions near the interface end up, and so the interface's dipole. Melting eight pairs again in r²SCAN moved their mean barriers by up to 0.7 eV, and the standard errors leave that out.", "A stack has a gap if r²SCAN gives it over 0.3 eV at its one k-point. The others are averaged in, and the mean is unsound if they are the majority.", "By our own rule, a cell is partly crystallised if its cations' strongest Bragg peak is over half a perfect crystal's. Glassy ones have 0.15 to 0.4 of it, and some lie between.", "The hybrid's gaps of these glasses can miss those of real films by about 2 eV either way. Silica's is 9.9 eV against a measured 8.9 (Afanas'ev and Stesmans, 2000)."], "this_stack": {"electron_barrier_ev": 4.803, "hole_barrier_ev": 2.192, "r2scan_gap_at_one_k_point_ev": 0.428}, "mean_of_all_stacks": {"electron_barrier_ev": null, "hole_barrier_ev": null, "percent_with_a_gap": 20.0}, "partly_crystallised": false, "strongest_bragg_peak_of_the_cations": 0.171, "mean_atom_of_the_channel_faces": {"bonds_to_insulator_anions": 2.125, "bonds_to_insulator_cations": 0.0, "bonds_along_the_face": 0.0, "share_with_under_four_bonds": 0.0}, "largest_force_left_ev_angstrom": 0.478, "quench_ps": 13.8, "structure_from_learned_potential": {"lattice_angstrom": [[10.88, 0.0, 0.0], [0.0, 10.88, 0.0], [0.0, 0.0, 34.107]], "sites_fractional": [["Si", 0.9783, 0.981, 0.4038], ["Si", 0.2701, 0.2843, 0.3993], ["Si", 0.0372, 0.517, 0.399], ["Si", 0.2268, 0.7379, 0.3985], ["Si", 0.5277, 0.0263, 0.4027], ["Si", 0.7394, 0.2252, 0.413], ["Si", 0.4882, 0.4801, 0.3957], ["Si", 0.7662, 0.7814, 0.3922], ["Si", 0.1335, 0.3817, 0.3559], ["Si", 0.3731, 0.1241, 0.3635], ["Si", 0.1179, 0.8802, 0.36], ["Si", 0.3804, 0.6342, 0.3608], ["Si", 0.6243, 0.3682, 0.3558], ["Si", 0.8708, 0.1318, 0.3617], ["Si", 0.6309, 0.8976, 0.3555], ["Si", 0.8755, 0.619, 0.3622], ["Si", 0.9997, 0.2521, 0.3204], ["Si", 0.2497, 0.001, 0.3211], ["Si", 0.9978, 0.7479, 0.3202], ["Si", 0.2591, 0.5084, 0.3182], ["Si", 0.4958, 0.2434, 0.3193], ["Si", 0.7587, 0.0127, 0.3169], ["Si", 0.5039, 0.758, 0.3201], ["Si", 0.7513, 0.4982, 0.3199], ["Si", 0.125, 0.125, 0.2791], ["Si", 0.375, 0.375, 0.2791], ["Si", 0.125, 0.625, 0.2791], ["Si", 0.375, 0.875, 0.2791], ["Si", 0.625, 0.125, 0.2791], ["Si", 0.875, 0.375, 0.2791], ["Si", 0.625, 0.625, 0.2791], ["Si", 0.875, 0.875, 0.2791], ["Si", 0.0, 0.0, 0.2392], ["Si", 0.25, 0.25, 0.2392], ["Si", 0.0, 0.5, 0.2392], ["Si", 0.25, 0.75, 0.2392], ["Si", 0.5, 0.0, 0.2392], ["Si", 0.75, 0.25, 0.2392], ["Si", 0.5, 0.5, 0.2392], ["Si", 0.75, 0.75, 0.2392], ["Si", 0.125, 0.375, 0.1994], ["Si", 0.375, 0.125, 0.1994], ["Si", 0.125, 0.875, 0.1994], ["Si", 0.375, 0.625, 0.1994], ["Si", 0.625, 0.375, 0.1994], ["Si", 0.875, 0.125, 0.1994], ["Si", 0.625, 0.875, 0.1994], ["Si", 0.875, 0.625, 0.1994], ["Si", 0.0, 0.25, 0.1595], ["Si", 0.25, 0.0, 0.1595], ["Si", 0.0, 0.75, 0.1595], ["Si", 0.25, 0.5, 0.1595], ["Si", 0.5, 0.25, 0.1595], ["Si", 0.75, 0.0, 0.1595], ["Si", 0.5, 0.75, 0.1595], ["Si", 0.75, 0.5, 0.1595], ["Si", 0.125, 0.125, 0.1196], ["Si", 0.375, 0.375, 0.1196], ["Si", 0.125, 0.625, 0.1196], ["Si", 0.375, 0.875, 0.1196], ["Si", 0.625, 0.125, 0.1196], ["Si", 0.875, 0.375, 0.1196], ["Si", 0.625, 0.625, 0.1196], ["Si", 0.875, 0.875, 0.1196], ["Si", 0.0089, 0.9922, 0.0798], ["Si", 0.251, 0.2443, 0.0783], ["Si", 0.0029, 0.4972, 0.0799], ["Si", 0.2513, 0.747, 0.0782], ["Si", 0.5001, 0.0, 0.0786], ["Si", 0.7514, 0.2492, 0.0792], ["Si", 0.5064, 0.4936, 0.08], ["Si", 0.7458, 0.7559, 0.0814], ["Si", 0.1249, 0.3722, 0.0388], ["Si", 0.3735, 0.1143, 0.0369], ["Si", 0.1275, 0.8666, 0.0362], ["Si", 0.3813, 0.6182, 0.041], ["Si", 0.6308, 0.3712, 0.0375], ["Si", 0.8678, 0.1063, 0.0456], ["Si", 0.6249, 0.8773, 0.0385], ["Si", 0.8702, 0.6244, 0.046], ["Si", 0.0689, 0.2559, 0.9828], ["Si", 0.2274, 0.0107, 0.994], ["Si", 0.969, 0.7563, 0.003], ["Si", 0.2828, 0.4709, 0.0023], ["Si", 0.4844, 0.2609, 1.0], ["Si", 0.7762, 0.9773, 0.9997], ["Si", 0.5257, 0.7204, 0.0027], ["Si", 0.7447, 0.5214, 0.0021], ["O", 0.6489, 0.618, 0.7753], ["P", 0.9325, 0.4527, 0.5855], ["O", 0.3765, 0.8923, 0.8153], ["O", 0.6686, 0.7455, 0.4275], ["N", 0.8184, 0.4887, 0.5628], ["O", 0.412, 0.1942, 0.4782], ["P", 0.3905, 0.5534, 0.7125], ["Si", 0.7239, 0.0009, 0.5116], ["O", 0.0265, 0.6709, 0.852], ["O", 0.8533, 0.5605, 0.8171], ["O", 0.3101, 0.2684, 0.6317], ["O", 0.9258, 0.3599, 0.6978], ["O", 0.0623, 0.4814, 0.5685], ["O", 0.5593, 0.5201, 0.4358], ["P", 0.9218, 0.5729, 0.9393], ["O", 0.2387, 0.4479, 0.8907], ["P", 0.6, 0.8199, 0.4607], ["O", 0.1417, 0.318, 0.945], ["N", 0.7594, 0.0496, 0.9547], ["O", 0.8398, 0.9424, 0.7768], ["O", 0.2789, 0.8043, 0.4386], ["P", 0.7596, 0.8969, 0.8163], ["Si", 0.089, 0.338, 0.4684], ["O", 0.705, 0.9105, 0.4731], ["N", 0.2405, 0.9625, 0.9476], ["O", 0.424, 0.8783, 0.6917], ["O", 0.186, 0.6455, 0.5313], ["O", 0.7017, 0.3919, 0.7785], ["O", 0.8631, 0.0509, 0.511], ["O", 0.6197, 0.1058, 0.5071], ["O", 0.5384, 0.2486, 0.6561], ["N", 0.8461, 0.489, 0.9668], ["O", 0.4643, 0.1118, 0.8115], ["N", 0.8435, 0.6268, 0.9024], ["P", 0.1233, 0.0335, 0.8335], ["O", 0.6134, 0.5353, 0.9194], ["P", 0.5126, 0.6509, 0.7775], ["O", 0.5753, 0.0386, 0.7107], ["N", 0.7469, 0.9962, 0.6567], ["N", 0.6663, 0.8126, 0.7015], ["Si", 0.6651, 0.4442, 0.4592], ["N", 0.9909, 0.9544, 0.6522], ["P", 0.3508, 0.9055, 0.4621], ["O", 0.0083, 0.9998, 0.9326], ["O", 0.2898, 0.0325, 0.4463], ["O", 0.0379, 0.2024, 0.6566], ["O", 0.35, 0.8972, 0.5043], ["O", 0.3768, 0.3872, 0.408], ["P", 0.0448, 0.0393, 0.6876], ["O", 0.8764, 0.8679, 0.4079], ["O", 0.483, 0.7608, 0.7522], ["N", 0.3616, 0.1112, 0.6854], ["N", 0.939, 0.0682, 0.72], ["O", 0.1067, 0.882, 0.8262], ["Si", 0.8245, 0.5847, 0.5235], ["O", 0.4607, 0.7701, 0.9627], ["O", 0.6369, 0.8583, 0.8023], ["P", 0.1419, 0.9703, 0.9147], ["P", 0.6872, 0.6316, 0.9012], ["P", 0.8209, 0.0337, 0.7419], ["O", 0.4619, 0.6661, 0.819], ["O", 0.2471, 0.719, 0.8487], ["P", 0.9619, 0.4117, 0.7399], ["O", 0.5352, 0.9747, 0.9297], ["N", 0.491, 0.9143, 0.4396], ["Si", 0.933, 0.1194, 0.4741], ["Si", 0.7606, 0.1452, 0.8634], ["O", 0.3427, 0.4175, 0.7059], ["P", 0.408, 0.2157, 0.6556], ["P", 0.1167, 0.7739, 0.856], ["Si", 0.3865, 0.7738, 0.8431], ["O", 0.2342, 0.0611, 0.803], ["N", 0.8527, 0.818, 0.8392], ["N", 0.9306, 0.3903, 0.6252], ["P", 0.7351, 0.8026, 0.5729], ["N", 0.5962, 0.1545, 0.4253], ["Si", 0.5609, 0.1934, 0.4741], ["O", 0.9216, 0.3139, 0.7706], ["P", 0.3742, 0.0247, 0.7973], ["Si", 0.8554, 0.6714, 0.851], ["Si", 0.5217, 0.8292, 0.9237], ["Si", 0.5234, 0.7641, 0.7029], ["P", 0.8596, 0.9306, 0.636], ["O", 0.3825, 0.3666, 0.9878], ["N", 0.0234, 0.0386, 0.4453], ["O", 0.6369, 0.7364, 0.5928], ["O", 0.6927, 0.923, 0.5504], ["O", 0.8668, 0.5212, 0.744], ["O", 0.4409, 0.7987, 0.8852], ["O", 0.5473, 0.1927, 0.9626], ["O", 0.2181, 0.526, 0.9617], ["N", 0.8515, 0.8482, 0.5993], ["O", 0.7427, 0.0215, 0.8392], ["O", 0.9375, 0.2138, 0.9651], ["O", 0.8789, 0.1517, 0.8919], ["P", 0.0984, 0.5482, 0.5251], ["O", 0.1313, 0.6286, 0.4121], ["O", 0.9931, 0.2496, 0.4899], ["O", 0.1255, 0.422, 0.6668], ["O", 0.8145, 0.1693, 0.4494], ["O", 0.7452, 0.5343, 0.4868], ["O", 0.2537, 0.6062, 0.712], ["O", 0.0144, 0.0977, 0.8195], ["O", 0.6883, 0.6476, 0.8565], ["O", 0.9933, 0.6814, 0.9611], ["O", 0.8717, 0.8648, 0.9916], ["O", 0.7448, 0.3755, 0.4242], ["Si", 0.7674, 0.5255, 0.781], ["O", 0.1444, 0.4342, 0.5014], ["O", 0.6569, 0.7665, 0.9184], ["P", 0.4327, 0.0122, 0.708], ["O", 0.5461, 0.7395, 0.49], ["O", 0.7764, 0.2533, 0.8321], ["Si", 0.8976, 0.1029, 0.9356], ["O", 0.6035, 0.3328, 0.4837], ["N", 0.2079, 0.2558, 0.4457], ["O", 0.9697, 0.5831, 0.5078], ["O", 0.6371, 0.6251, 0.9937], ["O", 0.4349, 0.5424, 0.759], ["N", 0.0992, 0.4403, 0.7448], ["P", 0.0111, 0.3354, 0.6599], ["P", 0.2748, 0.1517, 0.4748], ["P", 0.6948, 0.9525, 0.6981], ["N", 0.4852, 0.6228, 0.688], ["O", 0.7501, 0.1489, 0.7604], ["O", 0.1364, 0.1313, 0.9955], ["O", 0.3795, 0.9986, 0.7513], ["N", 0.174, 0.0456, 0.8767], ["O", 0.0189, 0.4264, 0.4368], ["P", 0.1662, 0.4477, 0.9262], ["O", 0.2108, 0.137, 0.5118], ["O", 0.1134, 0.8276, 0.8985], ["Si", 0.1917, 0.4647, 0.7079], ["Si", 0.6194, 0.0961, 0.9347], ["Si", 0.7845, 0.2702, 0.786], ["O", 0.6442, 0.1601, 0.8928], ["O", 0.7957, 0.7243, 0.5371], ["O", 0.0319, 0.5023, 0.9187]]}, "structure_after_r2scan": {"lattice_angstrom": [[10.88, 0.0, 0.0], [0.0, 10.88, 0.0], [0.0, 0.0, 34.107]], "sites_fractional": [["Si", 0.9743, 0.9792, 0.4041], ["Si", 0.268, 0.2816, 0.3994], ["Si", 0.0351, 0.5136, 0.399], ["Si", 0.2233, 0.7342, 0.399], ["Si", 0.5262, 0.0225, 0.4026], ["Si", 0.7391, 0.2204, 0.4145], ["Si", 0.4832, 0.4794, 0.3966], ["Si", 0.764, 0.7799, 0.392], ["Si", 0.1322, 0.3797, 0.3561], ["Si", 0.3702, 0.1205, 0.3645], ["Si", 0.116, 0.8786, 0.36], ["Si", 0.3777, 0.633, 0.3604], ["Si", 0.6157, 0.3762, 0.3535], ["Si", 0.8658, 0.1342, 0.3616], ["Si", 0.6292, 0.8958, 0.3554], ["Si", 0.8739, 0.6176, 0.3632], ["Si", 0.9987, 0.2516, 0.3204], ["Si", 0.2485, 0.9996, 0.321], ["Si", 0.9961, 0.7461, 0.3204], ["Si", 0.2572, 0.506, 0.3181], ["Si", 0.4932, 0.2391, 0.3195], ["Si", 0.757, 0.0111, 0.317], ["Si", 0.5029, 0.7568, 0.3199], ["Si", 0.7532, 0.4996, 0.3195], ["Si", 0.125, 0.125, 0.2791], ["Si", 0.375, 0.375, 0.2791], ["Si", 0.125, 0.625, 0.2791], ["Si", 0.375, 0.875, 0.2791], ["Si", 0.625, 0.125, 0.2791], ["Si", 0.875, 0.375, 0.2791], ["Si", 0.625, 0.625, 0.2791], ["Si", 0.875, 0.875, 0.2791], ["Si", 0.0, 0.0, 0.2392], ["Si", 0.25, 0.25, 0.2392], ["Si", 0.0, 0.5, 0.2392], ["Si", 0.25, 0.75, 0.2392], ["Si", 0.5, 0.0, 0.2392], ["Si", 0.75, 0.25, 0.2392], ["Si", 0.5, 0.5, 0.2392], ["Si", 0.75, 0.75, 0.2392], ["Si", 0.125, 0.375, 0.1994], ["Si", 0.375, 0.125, 0.1994], ["Si", 0.125, 0.875, 0.1994], ["Si", 0.375, 0.625, 0.1994], ["Si", 0.625, 0.375, 0.1994], ["Si", 0.875, 0.125, 0.1994], ["Si", 0.625, 0.875, 0.1994], ["Si", 0.875, 0.625, 0.1994], ["Si", 0.0, 0.25, 0.1595], ["Si", 0.25, 0.0, 0.1595], ["Si", 0.0, 0.75, 0.1595], ["Si", 0.25, 0.5, 0.1595], ["Si", 0.5, 0.25, 0.1595], ["Si", 0.75, 0.0, 0.1595], ["Si", 0.5, 0.75, 0.1595], ["Si", 0.75, 0.5, 0.1595], ["Si", 0.125, 0.125, 0.1196], ["Si", 0.375, 0.375, 0.1196], ["Si", 0.125, 0.625, 0.1196], ["Si", 0.375, 0.875, 0.1196], ["Si", 0.625, 0.125, 0.1196], ["Si", 0.875, 0.375, 0.1196], ["Si", 0.625, 0.625, 0.1196], ["Si", 0.875, 0.875, 0.1196], ["Si", 0.0118, 0.9914, 0.079], ["Si", 0.2505, 0.2439, 0.0786], ["Si", 0.002, 0.4985, 0.0804], ["Si", 0.2515, 0.7464, 0.0782], ["Si", 0.4987, 0.0009, 0.0787], ["Si", 0.7502, 0.2521, 0.0787], ["Si", 0.5061, 0.4934, 0.0796], ["Si", 0.746, 0.7557, 0.0813], ["Si", 0.1231, 0.3725, 0.0399], ["Si", 0.3709, 0.1137, 0.0368], ["Si", 0.1268, 0.8631, 0.0351], ["Si", 0.3792, 0.6166, 0.0403], ["Si", 0.6282, 0.3707, 0.0363], ["Si", 0.8605, 0.0996, 0.0464], ["Si", 0.6199, 0.8746, 0.0389], ["Si", 0.869, 0.6231, 0.046], ["Si", 0.0624, 0.2549, 0.9857], ["Si", 0.2241, 0.0109, 0.9939], ["Si", 0.9661, 0.7537, 0.0025], ["Si", 0.28, 0.4673, 0.0025], ["Si", 0.481, 0.2584, 0.0002], ["Si", 0.7701, 0.971, 0.9993], ["Si", 0.5235, 0.7185, 0.002], ["Si", 0.7435, 0.5213, 0.0021], ["O", 0.6373, 0.6166, 0.7768], ["P", 0.9268, 0.4344, 0.5847], ["O", 0.3543, 0.8916, 0.8127], ["O", 0.6674, 0.7429, 0.4274], ["N", 0.8133, 0.4752, 0.5623], ["O", 0.4093, 0.1876, 0.4771], ["P", 0.3748, 0.5519, 0.7119], ["Si", 0.7213, 0.9958, 0.5122], ["O", 0.0178, 0.6718, 0.8525], ["O", 0.847, 0.5539, 0.8169], ["O", 0.2648, 0.2469, 0.6245], ["O", 0.9083, 0.3667, 0.6953], ["O", 0.0564, 0.4653, 0.5669], ["O", 0.5561, 0.5178, 0.4361], ["P", 0.9182, 0.5701, 0.939], ["O", 0.2359, 0.4357, 0.8924], ["P", 0.5984, 0.8159, 0.4609], ["O", 0.1262, 0.3149, 0.9463], ["N", 0.7532, 0.0477, 0.9553], ["O", 0.7572, 0.9216, 0.7764], ["O", 0.2777, 0.7991, 0.4386], ["P", 0.7275, 0.891, 0.8237], ["Si", 0.087, 0.3353, 0.4686], ["O", 0.7034, 0.9064, 0.4733], ["N", 0.2331, 0.9654, 0.9475], ["O", 0.3993, 0.8709, 0.691], ["O", 0.178, 0.6395, 0.5342], ["O", 0.6878, 0.3888, 0.7799], ["O", 0.8605, 0.0468, 0.5117], ["O", 0.617, 0.1004, 0.5068], ["O", 0.4885, 0.1548, 0.6281], ["N", 0.8458, 0.4856, 0.9673], ["O", 0.4481, 0.1095, 0.8076], ["N", 0.8372, 0.622, 0.9026], ["P", 0.1091, 0.0325, 0.8335], ["O", 0.6108, 0.5261, 0.9225], ["P", 0.5001, 0.6489, 0.7771], ["O", 0.5452, 0.0432, 0.7053], ["N", 0.734, 0.0041, 0.6555], ["N", 0.6438, 0.8205, 0.6969], ["Si", 0.6619, 0.4407, 0.4593], ["N", 0.9682, 0.9231, 0.6619], ["P", 0.3492, 0.9015, 0.4619], ["O", 0.0028, 0.0049, 0.9332], ["O", 0.286, 0.0268, 0.4458], ["O", 0.0335, 0.1945, 0.6657], ["O", 0.3491, 0.8933, 0.5041], ["O", 0.3753, 0.3834, 0.4085], ["P", 0.0215, 0.9936, 0.6999], ["O", 0.8729, 0.8675, 0.4082], ["O", 0.4793, 0.7623, 0.7524], ["N", 0.3228, 0.099, 0.6813], ["N", 0.9188, 0.0287, 0.732], ["O", 0.0937, 0.8814, 0.8265], ["Si", 0.8199, 0.576, 0.5248], ["O", 0.4574, 0.7679, 0.9623], ["O", 0.5951, 0.8589, 0.8245], ["P", 0.1347, 0.9716, 0.9144], ["P", 0.6802, 0.6211, 0.9018], ["P", 0.7819, 0.0201, 0.7448], ["O", 0.4459, 0.6638, 0.8181], ["O", 0.2392, 0.722, 0.8495], ["P", 0.9455, 0.4098, 0.7381], ["O", 0.5331, 0.9705, 0.9291], ["N", 0.4893, 0.9103, 0.4394], ["Si", 0.9316, 0.1178, 0.4757], ["Si", 0.7584, 0.1487, 0.8651], ["O", 0.3288, 0.416, 0.7051], ["P", 0.3616, 0.1713, 0.6417], ["P", 0.1086, 0.7743, 0.8564], ["Si", 0.3799, 0.7783, 0.842], ["O", 0.2154, 0.063, 0.8018], ["N", 0.8339, 0.8083, 0.8375], ["N", 0.9294, 0.362, 0.6223], ["P", 0.7265, 0.7951, 0.5738], ["N", 0.5966, 0.1502, 0.4251], ["Si", 0.5579, 0.1888, 0.4743], ["O", 0.9051, 0.3067, 0.7672], ["P", 0.3543, 0.0242, 0.7947], ["Si", 0.8464, 0.6639, 0.8508], ["Si", 0.5154, 0.8257, 0.9223], ["Si", 0.5053, 0.7632, 0.7018], ["P", 0.8422, 0.92, 0.6397], ["O", 0.3787, 0.3631, 0.9876], ["N", 0.0189, 0.0386, 0.4452], ["O", 0.6242, 0.7308, 0.5919], ["O", 0.6906, 0.9166, 0.5505], ["O", 0.8503, 0.5181, 0.7438], ["O", 0.4276, 0.8004, 0.8853], ["O", 0.5405, 0.188, 0.9629], ["O", 0.212, 0.5209, 0.9624], ["N", 0.8382, 0.8405, 0.6023], ["O", 0.748, 0.02, 0.8433], ["O", 0.9275, 0.2072, 0.9715], ["O", 0.8729, 0.165, 0.8952], ["P", 0.0927, 0.5412, 0.5264], ["O", 0.1284, 0.6253, 0.4127], ["O", 0.9938, 0.2467, 0.4914], ["O", 0.1123, 0.4211, 0.6658], ["O", 0.8141, 0.1723, 0.4516], ["O", 0.7427, 0.5293, 0.4866], ["O", 0.2384, 0.6041, 0.7115], ["O", 0.9968, 0.0946, 0.8215], ["O", 0.6786, 0.6281, 0.8573], ["O", 0.9896, 0.6797, 0.9606], ["O", 0.8682, 0.8615, 0.991], ["O", 0.7377, 0.3718, 0.4229], ["Si", 0.7551, 0.5218, 0.7818], ["O", 0.1432, 0.4342, 0.5001], ["O", 0.6479, 0.7582, 0.9168], ["P", 0.4025, 0.0076, 0.7045], ["O", 0.5446, 0.7347, 0.4898], ["O", 0.7727, 0.252, 0.8322], ["Si", 0.8914, 0.1056, 0.9375], ["O", 0.601, 0.3281, 0.4832], ["N", 0.2047, 0.2513, 0.4456], ["O", 0.9645, 0.5762, 0.5085], ["O", 0.6389, 0.6279, 0.9935], ["O", 0.4218, 0.5424, 0.7582], ["N", 0.0828, 0.4374, 0.7435], ["P", 0.0034, 0.3243, 0.6608], ["P", 0.2716, 0.1462, 0.4746], ["P", 0.6673, 0.9609, 0.6946], ["N", 0.4701, 0.6212, 0.6876], ["O", 0.7285, 0.1457, 0.7617], ["O", 0.1315, 0.13, 0.9978], ["O", 0.3548, 0.9999, 0.7485], ["N", 0.1661, 0.0454, 0.8762], ["O", 0.0148, 0.4203, 0.4361], ["P", 0.1597, 0.4423, 0.9269], ["O", 0.2092, 0.1304, 0.5117], ["O", 0.1033, 0.8297, 0.899], ["Si", 0.1775, 0.4618, 0.7072], ["Si", 0.6135, 0.0937, 0.9345], ["Si", 0.7719, 0.2671, 0.7859], ["O", 0.6392, 0.1621, 0.8936], ["O", 0.7914, 0.7157, 0.539], ["O", 0.029, 0.5024, 0.9181]]}, "definitions": "The barrier for holes is the channel's valence edge less the insulator's, and that for electrons is the insulator's conduction edge less the channel's. By our own rule, the glass's valence edge passes over one filled level for every 20 anions, which in oxides usually puts it 0.2 to 0.7 eV under the highest, and with nitrogen can put it further. Its conduction edge passes over up to as many empty levels that are spread over fewer than ten atoms.", "notes_on_the_results": {"why_null": "Most of this design's stacks have no gap, so charge can cross their interfaces and pin the line-up. The mean barriers are left null, as are those of each stack with no gap."}, "run_times": ["r²SCAN and HSE06 on the channel's crystal in our DFT code (8 atoms): 26 s on 16 vCPUs (Intel Xeon).", "melt, quench and vibrations of the glass with PET-MAD, 6 runs (114 atoms): 2,068 to 2,422 s each on 4 vCPUs (AMD EPYC).", "r²SCAN relaxation of the glass in our DFT code, 4 runs (114 atoms): 486 to 1,021 s each on 16 vCPUs (AMD EPYC, Intel Xeon).", "levels of the glass in our DFT code, once with HSE06 and twice with dielectric-dependent PBE0, 4 runs (114 atoms): 433 to 533 s each on 16 vCPUs (Intel Xeon).", "r²SCAN relaxation of the glass in our DFT code, with no result, 2 runs: 834 to 1,367 s each on 16 vCPUs (AMD EPYC, Intel Xeon).", "melt and quench of the insulator on the channel with PET-MAD, 10 runs (226 atoms): 649 to 1,453 s each on 16 vCPUs (AMD EPYC, Intel Xeon).", "r²SCAN relaxation of the stack in our DFT code, 10 runs (226 atoms): 111 to 513 s each on 16 vCPUs (AMD EPYC, Intel Xeon)."]}